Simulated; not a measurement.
{"property": "capture of carriers at a defect's level", "host": "α-quartz SiO₂", "formula": "SiO2", "space_group": "P3_221", "defect": "P on a site of Si next to a vacancy of Si", "symbol": "P_Si–v_Si", "level": "(0/-1)", "method": "Every value is calculated by DFT, and not measured, in our plane-wave PAW DFT code. Each is under its method's name: the screened hybrid HSE06; DD-r²SCAN, which is r²SCAN with a share of 1/ε∞ = 0.417 of unscreened exact exchange; the middle-range hybrid HISS; or plain r²SCAN, whose gap is too narrow. The cell has 144 sites, on r²SCAN's lattice, with one mean-value k-point and smooth cutoffs centred on 510 eV (HSE06 and HISS) and 540 eV (DD-r²SCAN and r²SCAN). Each charge's start came from a search of many sites, shapes and spins in r²SCAN and HSE06, on an earlier build. HSE06 relaxed those starts. To find two states that a downhill path joins, one charge's structure is then given the other charge and relaxed. Each method relaxed both states at those spins, and followed each along the line through the minima, with closed shells kept unpolarised. Lower electronic states were searched for at both minima's structures, and not at the other points. The points take a looser SCF tolerance than the default, which moved a test's energy by under 0.2 meV. Where the carrier leaves its orbital on the defect, the difference of the two curves is extended as a straight line. Levels have Kumagai and Oba's correction (Phys. Rev. B 89, 195205), and count from that method's own band edges. The ions beyond the cell are added, as a second vibration that a point charge displaces, to the relaxation energies, Huang–Rhys factors, light, barriers and cross-sections. Cross-sections follow Alkauskas, Yan and Van de Walle (Phys. Rev. B 90, 075202), on each method's anharmonic curves. All take HSE06's electron–phonon coupling with the bands within 26 meV of the edge, uncorrected for the cell's charge, and a point charge's Sommerfeld factor at HSE06's harmonic mean mass. That analysis is by our own code. There is no spin–orbit coupling, dispersion term, vibrational entropy or narrowing of the gap by vibrations.", "lab_check": {"result": "This kind missed most of the marks that were set before it was compared with measurements. Only its levels passed. The figures are HSE06's, mostly for Si, Ge and GaN, and no gate oxide or silicon nitride was checked.", "levels": "Passed in HSE06 and DD-r²SCAN, and missed in the other two. 55 of 57 were found, and missed by 0.13 eV on average (10% of the gap), and by up to 0.67. DD-r²SCAN's missed by 0.13, HISS's by 0.18 and r²SCAN's by 0.28. Differences within a host missed by 0.14 eV, which is 90% of their mean size, though those over 0.2 eV had the right sign in 93% of pairs. The only three in oxides (Ga₂O₃ and ZnO) were all about 0.4 eV too shallow (34 to 71% of their depth). HSE06's gaps of GaN and AlN are 8% too narrow, and the other hybrids' 5 to 16% too wide. Oxides' gaps may be further off.", "relaxation_energies": "Missed. 20 were too large by 0.17 eV on average (53% of the measured mean), as an offset and not a factor, and the other hybrids' were larger still. In GaN about 0.07 eV of that comes from how the measured ones are defined. Changes within a host were good to 28%, and those over 0.1 eV had the right sign in 96% of pairs. Ten phonon energies were 37% too low, largely as they leave out the ions beyond the cell.", "light": "Missed. All 16 energies were too low, by 0.45 eV on average (17%; DD-r²SCAN's missed by 12% and HISS's by 11%) and by up to 1.3 in ZnO, though changes over 0.2 eV within a host all had the right sign. Ten widths in GaN were within 11% on average, but their order was unreliable.", "cross_sections": "Missed badly. 30 of 44 got a value. The 16 that release under three times their relaxation energy were off by a median factor of 10, and by up to 10⁵. The other 14 were off by a median factor of about 6,000, and by up to 10¹⁰ or more, nearly all too low, as were all 7 at attractive centres.", "barriers": "Missed. The cross-sections' own had a value for only 11, which missed by 0.02 eV on average, or as much as their size. Of the 16 classical barriers on the curves, 8 were under 0.1 eV, and the rest were 0.12 to 2.3 eV. So a high barrier or a small cross-section here doesn't show that the real capture is slow."}, "known_error": "A random sample, of 69 levels of 25 defects, was repeated in HSE06 in a cell about twice as large, at one k-point. In gaps over 2 eV the levels moved by 0.3% of the gap on average, the relaxation energies by 1.5% of their mean and the barriers by 5% of theirs. In narrower gaps those were 1.3%, 7% and 27%, the last mostly in a few cases. Cross-sections typically moved under twofold, but at worst by over 10⁵ (in Ge). By the later, fuller set of those repeats, about one in nine distances between the minima, and one in seven Huang–Rhys factors, moved by 10% or more. Searching 26 crossings in all coordinates changed their barriers by about 20% of their mean, and lowered 5 by over 0.1 eV. In a small cell, VASP's HSE06 repeated 172 sums of the two relaxation energies to 0.3% of their mean in the wider gaps, and to 0.5% in the narrower. In one more it ended in another electronic state, and was 55% higher. A barrier that rests on an extended curve is rough. Searching 61 defects again, with three times the random moves, found a lower state at 7 of their 183 stable charges (4%).", "definitions": "Q is the mass-weighted distance along the straight line from the higher charge's minimum (x = 0) to the lower's (x = 1). A charge's relaxation energy is its energy at the other's structure above its own minimum. Its phonon energy is from the cell's curvature along Q about that minimum, and its Huang–Rhys factor counts the phonons in its relaxation. A barrier on the curves is the least classical energy at which the two states meet, with the carrier at its band's edge. Tunnelling or a crossing off the line can make a real activation energy far lower, and a repulsive centre's field adds to it. Marcus's is (released − λ)²/4λ, for the mean relaxation energy λ, where the two are within twofold. A capture is inverted if it releases more than the final charge's relaxation energy. Light's energies are vertical ones, between the level and that band's edge. They're given where they lie in the gap and both charges keep the carrier on the defect, and don't show that it glows. A width is at half height, for a Gaussian. It takes one vibration along the line for all those in the cell, and so is narrower than they would give wherever soft and stiff ones both take part. A cross-section is for direct capture by many phonons alone, into one final structure, and is the coefficient over √(3kT/m), with the density-of-states mass. It leaves out capture through excited or hydrogen-like states, other vibrations, Auger capture and light, so a real one can be far larger. The carrier is taken to be in its band, though many oxides trap holes by themselves. A host's atom between the sites, with an empty site beside it, has sometimes just swung aside by about 1 Å, with its bonds whole. A small v is a vacancy.", "notes_with_values_in_HSE06_unless_they_name_another_method": ["Some of these results are doubtful; see the notes after them."], "band_gap_eV": {"HSE06": 7.82, "DD-r²SCAN": 10.58, "HISS": 8.97, "r²SCAN": 6.61}, "level_above_valence_band_eV": {"HSE06": 4.37, "DD-r²SCAN": 6.26, "HISS": 5.15, "r²SCAN": 2.16}, "distance_between_the_minima_u½Å": {"HSE06": 6.88, "DD-r²SCAN": 6.72, "HISS": 6.85, "r²SCAN": 11.99}, "longest_move_of_an_atom_Å": {"HSE06": 1.0, "DD-r²SCAN": 0.95, "HISS": 0.98, "r²SCAN": 1.71}, "part_of_each_relaxation_energy_from_ions_beyond_the_cell_eV": 0.33, "states": [{"charge": 0, "net_spin_μB": 1, "structure_in_HSE06": "One O lies between the sites, with 2 Si at 1.67 Å. One P lies on a 4-fold site of Si, with 4 O at 1.45 to 1.58 Å. One O lies 0.72 Å from a 2-fold site of O, with 1 O at 1.32 Å. A 2-fold site of O is empty, 1.67 Å from the O, 4.07 Å from the P and 2.93 Å from the O. A 4-fold site of Si is empty, 1.63 Å from the O, 3.10 Å from the P and 1.74 Å from the O. A 2-fold site of O is empty, 1.35 Å from the O, 4.13 Å from the P and 2.26 Å from the O.", "relaxation_energy_eV": {"HSE06": 2.03, "DD-r²SCAN": 2.23, "HISS": 2.2, "r²SCAN": 1.19}, "phonon_energy_meV": {"HSE06": 30, "DD-r²SCAN": 34, "HISS": 32, "r²SCAN": 26}, "Huang_Rhys_factor": {"HSE06": 59.0, "DD-r²SCAN": 59.0, "HISS": 60.0, "r²SCAN": 35.0}}, {"charge": -1, "net_spin_μB": 0, "structure_in_HSE06": "One O lies between the sites, with 2 Si at 1.65 to 1.68 Å. One O lies between the sites, with 1 O at 1.51 Å and 1 Si at 1.77 Å. One P lies on a 4-fold site of Si, with 4 O at 1.45 to 1.58 Å. A 2-fold site of O is empty, 1.73 Å from the O, 1.74 Å from the O and 4.14 Å from the P. A 4-fold site of Si is empty, 1.55 Å from the O, 1.99 Å from the O and 3.18 Å from the P. A 2-fold site of O is empty, 1.21 Å from the O, 3.12 Å from the O and 4.20 Å from the P.", "relaxation_energy_eV": {"HSE06": 2.36, "DD-r²SCAN": 2.36, "HISS": 2.36, "r²SCAN": 3.52}, "phonon_energy_meV": {"HSE06": 44, "DD-r²SCAN": 47, "HISS": 46, "r²SCAN": 45}, "Huang_Rhys_factor": {"HSE06": 49.0, "DD-r²SCAN": 45.0, "HISS": 47.0, "r²SCAN": 73.0}}], "electron_capture": {"reaction": "P_Si–v_Si(0) + e⁻ → P_Si–v_Si(-1)", "centre": "neutral", "energy_released_eV": {"HSE06": 3.45, "DD-r²SCAN": 4.32, "HISS": 3.83, "r²SCAN": 4.45}, "barrier_on_the_curves_eV": {"HSE06": "not found, as the level stops moving", "DD-r²SCAN": "not found, as the level stops moving", "HISS": "not found, as the level stops moving", "r²SCAN": "not found, as the level stops moving"}, "Marcus's_barrier_eV": {"HSE06": 0.18, "DD-r²SCAN": 0.44, "HISS": 0.26}, "emitted_light_eV": {"HSE06": 1.09, "DD-r²SCAN": 1.95, "HISS": 1.46, "r²SCAN": 0.93}, "absorbed_light_that_frees_the_carrier_eV": {"HSE06": 5.49, "DD-r²SCAN": 6.54, "HISS": 6.03, "r²SCAN": 5.64}, "no_cross_section": "The curves give none."}, "hole_capture": {"reaction": "P_Si–v_Si(-1) + h⁺ → P_Si–v_Si(0)", "centre": "attractive", "energy_released_eV": {"HSE06": 4.37, "DD-r²SCAN": 6.26, "HISS": 5.15, "r²SCAN": 2.16}, "barrier_on_the_curves_eV": {"DD-r²SCAN": "over 2.5", "HISS": "not found, as too few points count"}, "Marcus's_barrier_eV": {"HSE06": 0.54, "DD-r²SCAN": 1.72, "HISS": 0.9}, "emitted_light_eV": {"HSE06": 2.34, "DD-r²SCAN": 4.04, "HISS": 2.95, "r²SCAN": 0.97}, "its_width_at_0_K_eV": {"HSE06": 0.63, "DD-r²SCAN": 0.63, "HISS": 0.64, "r²SCAN": 0.5}, "absorbed_light_that_frees_the_carrier_eV": {"HSE06": 6.73, "DD-r²SCAN": 8.63, "HISS": 7.51, "r²SCAN": 5.67}, "no_cross_section": "No usable electron–phonon coupling was obtained."}, "agreement_between_methods": {"the_level_lies": {"in the gap's upper half": "HSE06, DD-r²SCAN and HISS", "in the gap's lower half": "r²SCAN"}, "the_electron's_capture_is": {"inverted": "HSE06, DD-r²SCAN, HISS and r²SCAN"}, "the_hole's_capture_is": {"inverted": "HSE06, DD-r²SCAN, HISS and r²SCAN"}, "range_of_λ_among_the_hybrids_as_percent_of_its_mean": 4}, "atoms_in_HSE06": {"orbital_that_takes_the_carrier": "By Löwdin's projections at x = 0.44 and one k-point, which can make like atoms differ, it has 66% on O2 (mostly p) and 31% on O3 (mostly p), and 0% on the half of the atoms that is furthest from the defect.", "bonds_and_near_distances_that_change_most_Å_from_0_to_-1": ["O2–Si3 2.428 → 1.640", "O3–O4 3.092 → 3.799", "O2–O3 1.320 → 1.513", "O1–O3 2.914 → 2.722", "Si3–O11 1.597 → 1.696", "Si3–O3 1.692 → 1.769", "O2–O4 3.088 → 3.014", "O12–Si3 1.603 → 1.664", "Si3–O10 1.596 → 1.647"], "columns": "atom | place at x = 0, in Å from the defect's middle | move to x = 1, in Å | moments at x = 0 and 1, in μB | Bader charges likewise", "nearest_atoms": ["O1 | 1.30 -0.80 -0.32 | -0.01 0.11 0.08 | 0.00 0.00 | -1.65 -1.65", "P1 | -2.53 -0.16 1.76 | -0.04 -0.03 0.05 | 0.00 0.00 | 3.89 3.89", "O2 | -0.03 1.74 -0.50 | -0.67 -0.49 -0.32 | 0.69 0.00 | -0.16 -0.86", "Si1 | 2.17 -0.57 1.09 | 0.00 0.04 0.05 | 0.00 0.00 | 3.34 3.34", "O3 | -0.75 1.01 -1.33 | 0.36 -0.57 -0.73 | 0.27 0.00 | -0.70 -0.82", "O4 | -1.17 -0.44 1.36 | -0.05 -0.16 0.13 | 0.00 0.00 | -1.52 -1.52", "O5 | -3.30 -1.40 2.33 | -0.14 0.05 0.09 | 0.00 0.00 | -1.65 -1.66", "O6 | -3.46 0.34 0.60 | 0.01 -0.04 0.03 | 0.00 0.00 | -1.64 -1.63", "O7 | -2.67 0.95 2.88 | 0.01 0.02 0.00 | 0.00 0.00 | -1.64 -1.64", "Si2 | 1.30 -1.92 -1.56 | -0.12 0.15 0.04 | 0.00 0.00 | 3.34 3.33", "O8 | 2.31 0.81 2.04 | -0.01 0.03 0.05 | 0.00 0.00 | -1.66 -1.66", "O9 | 0.04 -2.68 -2.38 | -0.05 0.06 -0.01 | 0.00 0.00 | -1.66 -1.66", "Si3 | -1.69 2.09 -2.24 | 0.24 -0.24 0.09 | 0.02 0.00 | 3.33 3.34", "O10 | -0.66 2.95 -3.10 | 0.12 -0.07 0.05 | 0.00 0.00 | -1.68 -1.68", "O11 | -2.58 3.01 -1.30 | 0.08 -0.05 -0.13 | 0.00 0.00 | -1.67 -1.67", "O12 | -2.62 1.11 -3.11 | 0.00 0.03 0.01 | 0.00 0.00 | -1.67 -1.67"]}, "curves_in_HSE06": {"columns": "x | Q in u½Å | the cell's energy in eV above its own minimum, of P_Si–v_Si(0) | of P_Si–v_Si(-1). Brackets mark a point that the curve leaves out, as one charge's electrons are changing their state there or before it, and a dash one that wasn't obtained.", "points": ["-0.62 | -4.25 | 2.570 | (4.215)", "-0.45 | -3.12 | 1.391 | (3.145)", "-0.30 | -2.09 | 0.613 | 2.487", "-0.18 | -1.23 | 0.201 | 2.165", "0.00 | 0.00 | 0.000 | 2.026", "0.11 | 0.76 | 0.059 | 2.049", "0.22 | 1.53 | 0.196 | 2.067", "0.33 | 2.29 | 0.351 | 1.995", "0.44 | 3.06 | 0.481 | 1.775", "0.56 | 3.82 | 0.580 | 1.402", "0.67 | 4.59 | 0.686 | 0.935", "0.78 | 5.35 | 0.866 | 0.475", "0.89 | 6.12 | 1.188 | 0.132", "1.00 | 6.88 | 1.702 | 0.000", "1.12 | 7.69 | 2.472 | 0.168", "1.22 | 8.39 | 3.329 | 0.611", "1.33 | 9.15 | 4.418 | 1.400", "1.45 | 9.95 | (5.743) | 2.583"]}, "host_crystal": {"primitive_cell_Å": ["4.9192 0.0000 0.0000", "-2.4596 4.2602 0.0000", "0.0000 0.0000 5.4160"], "supercell_matrix": [[-2, 1, 0], [-2, -3, 0], [2, 1, 2]], "nearest_image_Å": 13, "means_over_directions_in_r²SCAN": {"optical_permittivity": 2.4, "static_permittivity": 4.5, "mean_longitudinal_optical_phonon_meV": 124}, "masses_of_one_band_and_valley_in_HSE06": {"electron": {"density_of_states": 0.49, "harmonic_mean": 0.49}, "hole": {"density_of_states": 4.2, "harmonic_mean": 3.0}}}, "notes_on_the_results": {"notes_with_values_in_HSE06_unless_they_name_another_method": ["This P_Si–v_Si(-1) lies 1.17 eV above the lowest that was found at that charge, and so is metastable. The level between the two charges' lowest states is at 3.20 eV from the valence band's edge.", "In HSE06, DD-r²SCAN, HISS and r²SCAN the level stops moving along the line before it reaches the conduction band. An excited state, which an extended curve may follow, or other motions could still take it there, so this doesn't show that electrons are captured slowly.", "In HSE06 an atom moves by over 0.6 Å, so one straight vibration describes the change only roughly.", "In DD-r²SCAN and HISS the carrier moves to other atoms on the way to the valence band, and the curves follow it. Its first orbital might give a lower barrier.", "In DD-r²SCAN, HISS and r²SCAN a curve has a hump between the minima, so the straight line is a poor path, and its barriers, phonon energies and cross-sections may be far off.", "In r²SCAN an atom ended over 0.25 Å from its start, so the values are for another structure than HSE06's.", "A level that involves a strongly relaxed state can depend on the cell. "]}, "run_times": ["HSE06 relaxation and search for lower electronic states in our DFT code, 4 runs (143 atoms): 20 to 49 s each on one H100.", "HSE06 in our DFT code: both charges' relaxations, the points of both curves, and the searches for lower electronic states (143 atoms): 176 s on one H100.", "HSE06 relaxation of the perfect supercell, and band edges in the primitive cell, in our DFT code (144 atoms): 15 s on one H200.", "HSE06 electron–phonon couplings with the band edges in our DFT code (143 atoms): 116 s on one H100.", "DD-r²SCAN in our DFT code: both charges' relaxations, the points of both curves, and the searches for lower electronic states (143 atoms): 255 s on one H100.", "DD-r²SCAN relaxation of the perfect supercell, and band edges in the primitive cell, in our DFT code (144 atoms): 14 s on one H200.", "HISS in our DFT code: both charges' relaxations, the points of both curves, and the searches for lower electronic states (143 atoms): 248 s on one H100.", "HISS relaxation of the perfect supercell, and band edges in the primitive cell, in our DFT code (144 atoms): 24 s on one H200.", "r²SCAN in our DFT code: both charges' relaxations, the points of both curves, and the searches for lower electronic states (143 atoms): 733 s on 32 vCPUs (Intel Xeon 6975P-C).", "r²SCAN relaxation of the perfect supercell, and band edges in the primitive cell, in our DFT code (144 atoms): 10 s on 32 vCPUs (AMD EPYC)."]}